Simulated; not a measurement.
{"conductor": "Cu (fcc)", "boundary": "Σ27 (115)[1-10] symmetric tilt boundary", "disorientation_deg": 31.6, "guest": "Ru", "series": ["The resistance that guests add to the Σ27 (115)[1-10] symmetric tilt boundary of Cu (fcc)", "The resistance that Ru adds to conductors' grain boundaries"], "method": "Landauer transmission at zero bias between two semi-infinite perfect crystals, from plane-wave PAW DFT in our DFT code, in r²SCAN, PBEsol and LAK (the meta-GGA of Lebeda, Aschebrock and Kümmel), all on one structure. The junction's potential comes from a slab of 162 atoms, with about 15 Å or more of each crystal, k-points that span 38 Å or more, a Gaussian smearing of 0.1 eV and no search for lower electronic states. Each crystal's potential comes from a bulk run of its own. The plane waves fade out smoothly around 450 eV in r²SCAN, 360 eV in PBEsol and 570 eV in LAK. The conductance per area, G, is averaged over the electrons' energies at 300 K, with the atoms at rest, and is summed over 997 inequivalent k-points in r²SCAN, which the program refined. With G₁ and G₂ the perfect crystals' ballistic conductances, the specific resistance is 1/G − (1/G₁ + 1/G₂)/2, a formula that takes the arriving electrons' directions to be randomised. 1 fΩ m² is 10⁻¹⁵ Ω m². Those sizes and methods are of the cell with 3.01 guests per nm². The clean boundary has the same cutoffs, in its own repeat.", "structure_found_by": "The clean boundary is flat, ordered and at 0 K. 4,129 trials on interatomic potentials, ranked by the learned potential PET-MAD, proposed its forms. r²SCAN relaxed the best in a periodic bicrystal, whose boundaries are about 12 Å apart, and this is the lowest that ended soundly, or the simplest that ties with it. It was then set between two perfect crystals at r²SCAN's lattice, which were held at the offset of that bicrystal's grains, and r²SCAN relaxed the 26 Å between them again, in a slab with about 7 Å or more of each. At 1.0 guests per nm², a learned potential proposed the guest's sites, r²SCAN relaxed 7 of them, and the lowest sound one was taken. Each denser cell starts from that site in a smaller repeat, with no new search, so it needn't be the lowest form at its coverage, and whether it would form wasn't calculated. Every cell was relaxed as a bicrystal with guests at one of its two boundaries, whose grains could part and slide, and then between perfect crystals as the clean one was. The guests are an ordered array, and not a random one. The dilute guest had no moment over 0.1 μB, so no cell has spin.", "tests": "On 15 ordered grain boundaries in 11 conductors, 25 Å of each crystal in the slab changed the resistance by at most 0.5%. Relaxing a region about 10 Å thicker around each of those boundaries changed its resistance by at most 2%. As a second code, SIESTA with TBtrans repeated 200 of our smaller ordered boundaries in PBEsol, on the same structures and by the same formula. Of those, 95 had a guest, and 183 were drawn at random. It gave no result on 2 more. Our DFT code's whole resistance differed from SIESTA's by a median 1.3%, and by at most 20%. In seven null tests, in which the guest was the host's own atom in a shaken supercell, the resistance came within 1.5% of the clean boundary's, and our margin for a real change is twice that. Without the refined run, what the guests add in the main method moved by a median 0.2% of the clean boundary's resistance, and by at most 3%, in 51 cells of 19 cases. A null test at copper's coherent twin was then 3.6% off, so without that run the margin is 7% at a boundary that reflects under a tenth.", "lab_check": "We found no usable measurement of what a known amount of an impurity adds to a boundary's resistance. On elemental metals' clean boundaries this method missed its lab check, as in earlier studies, since real polycrystals resisted up to several times as much.", "doubts": ["Some of these results are doubtful; see the notes after them."], "the_dilute_site": {"about": "In r²SCAN, PBEsol and RPBE, on r²SCAN's structures, scaled to each method's lattice, at a fixed length and at 0 K. A negative energy favours the boundary over the guest's lowest site in the bulk. In 20 tests, twice the area moved such an energy by about 0.04 eV on average (3 to 6% of the mean size), and by 0.2 eV at most. The lab check above isn't of these energies.", "sort": "in place of Cu", "distance_from_the_boundary's_plane_A": 2.98, "segregation_energy_eV": {"r²SCAN": -0.19, "PBEsol": -0.19, "RPBE": -0.09}}, "by_coverage": [{"guests_per_nm2": 1.0, "guests'_spacing_along_their_rows_and_between_those_A": [7.6, 13.2], "doubts": ["Some of these results are doubtful; see the notes after them."], "results": {"r²SCAN": {"specific_resistance_fOhm_m2": 0.268, "conductance_per_fOhm_m2": 0.8669, "perfect_crystal's_ballistic_conductance_per_fOhm_m2": 1.13, "percent_of_channels_reflected": 23.2, "program's_estimate_of_the_k_sum's_error_in_the_conductance_percent": 0.5}, "PBEsol": {"specific_resistance_fOhm_m2": 0.269, "conductance_per_fOhm_m2": 0.8683, "perfect_crystal's_ballistic_conductance_per_fOhm_m2": 1.13, "percent_of_channels_reflected": 23.3, "program's_estimate_of_the_k_sum's_error_in_the_conductance_percent": 0.5}, "LAK": {"specific_resistance_fOhm_m2": 0.27, "conductance_per_fOhm_m2": 0.8633, "perfect_crystal's_ballistic_conductance_per_fOhm_m2": 1.13, "percent_of_channels_reflected": 23.3, "program's_estimate_of_the_k_sum's_error_in_the_conductance_percent": 0.4}}, "clean_boundary's_specific_resistance_fOhm_m2": {"r²SCAN": 0.121, "PBEsol": 0.122, "LAK": 0.124}, "added_resistance_fOhm_m2": {"r²SCAN": 0.146, "PBEsol": 0.147, "LAK": 0.146}, "added_as_percent_of_the_clean": {"r²SCAN": 121, "PBEsol": 121, "LAK": 118}, "agreement": "All 3 methods with a value have it raise the resistance, by 118% to 121%.", "in_r²SCAN": {"guest's_neighbours_within_1.25_times_its_shortest_bonds_A": {"Cu": [2.55, 2.55, 2.58, 2.59, 2.63, 2.63, 2.63, 2.63, 2.67, 2.67, 2.67, 2.67, 3.12]}, "widening_over_the_clean_boundary_A": 0.0, "grains'_slide_from_the_start_A": 0.0, "largest_change_in_a_distance_under_3.5_A_from_the_start_A": 0.02, "guest's_Bader_charge_e": -0.21}, "notes_on_the_results": {"doubts": ["In r²SCAN and PBEsol and LAK this cell or the clean one lacks the second, refined self-consistent run, so their difference is less sure.", "An atom moved by 0.4 Å in the last relaxation, so this form differs from the bicrystal's."]}}, {"guests_per_nm2": 3.01, "guests'_spacing_along_their_rows_and_between_those_A": [2.5, 13.1], "doubts": ["Some of these results are doubtful; see the notes after them."], "results": {"r²SCAN": {"specific_resistance_fOhm_m2": 0.315, "conductance_per_fOhm_m2": 0.8331, "perfect_crystal's_ballistic_conductance_per_fOhm_m2": 1.13, "percent_of_channels_reflected": 26.2, "program's_estimate_of_the_k_sum's_error_in_the_conductance_percent": 0.4}, "PBEsol": {"specific_resistance_fOhm_m2": 0.312, "conductance_per_fOhm_m2": 0.8365, "perfect_crystal's_ballistic_conductance_per_fOhm_m2": 1.13, "percent_of_channels_reflected": 26.1, "program's_estimate_of_the_k_sum's_error_in_the_conductance_percent": 0.4}, "LAK": {"specific_resistance_fOhm_m2": 0.32, "conductance_per_fOhm_m2": 0.8286, "perfect_crystal's_ballistic_conductance_per_fOhm_m2": 1.13, "percent_of_channels_reflected": 26.5, "program's_estimate_of_the_k_sum's_error_in_the_conductance_percent": 0.5}}, "clean_boundary's_specific_resistance_fOhm_m2": {"r²SCAN": 0.121, "PBEsol": 0.122, "LAK": 0.124}, "added_resistance_fOhm_m2": {"r²SCAN": 0.193, "PBEsol": 0.191, "LAK": 0.195}, "added_as_percent_of_the_clean": {"r²SCAN": 159, "PBEsol": 157, "LAK": 157}, "agreement": "All 3 methods with a value have it raise the resistance, by 157% to 159%.", "in_r²SCAN": {"guest's_neighbours_within_1.25_times_its_shortest_bonds_A": {"Ru": [2.53, 2.53], "Cu": [2.64, 2.65, 2.66, 2.66, 2.69, 2.69, 2.71, 2.71, 2.73, 2.73, 2.95]}, "widening_over_the_clean_boundary_A": 0.03, "grains'_slide_from_the_start_A": 0.02, "largest_change_in_a_distance_under_3.5_A_from_the_start_A": 0.08, "guest's_Bader_charge_e": -0.14}, "notes_on_the_results": {"doubts": ["In r²SCAN and PBEsol and LAK this cell or the clean one lacks the second, refined self-consistent run, so their difference is less sure."]}}], "the_boundary": {"about": "In r²SCAN, for the clean boundary in the periodic bicrystal. A bond joins atoms within 3.05 Å. An atom is disturbed if its neighbours lie, as a root mean square, over a tenth of the shortest bond from their places in either grain. The grains are distorted even in their middles, so the bicrystal's two boundaries interact. ", "lattice_constants_A": [3.576, 3.576, 3.576], "energy_J_m2": 0.767, "excess_volume_A3_per_A2": 0.1, "repeat's_area_A2": 33.2, "the_boundary's_plane_is": "a glide plane", "disturbed_atoms_per_nm2": 72.3, "net_bonds_missing_per_nm2": 6.0, "shortest_distances_A": {"bicrystal": {"Cu–Cu": 2.41}, "bulk": {"Cu–Cu": 2.53}}}, "structure_at_3.01_guests_per_nm2": {"guest's_place_among_the_atoms_between_counted_from_0": 28, "repeat_in_the_plane_A": [[2.5284, 0.0, 0.0], [0.0, 13.1378, 0.0]], "lower_crystal": {"fills_the_heights_below_A": -0.295, "vectors_A": [[-2.5284, 0.0, 0.0], [1.2642, -6.5689, 0.0], [0.0, 2.4329, 0.6881]], "atoms_A": [["Cu", 1.263, 9.85, 6.242]]}, "atoms_between_A": [["Cu", 1.263, 1.082, 0.038], ["Cu", -0.001, 7.664, 0.05], ["Cu", 1.263, 3.509, 0.717], ["Cu", -0.001, 10.099, 0.749], ["Cu", 1.263, 5.947, 1.407], ["Cu", -0.001, 12.525, 1.433], ["Cu", 1.263, 8.398, 2.115], ["Cu", -0.001, 1.801, 2.097], ["Cu", 1.263, 10.842, 2.827], ["Cu", -0.001, 4.219, 2.758], ["Cu", 1.263, 0.117, 3.514], ["Cu", -0.001, 6.672, 3.444], ["Cu", 1.263, 2.507, 4.163], ["Cu", -0.001, 9.147, 4.176], ["Cu", 1.263, 4.927, 4.778], ["Cu", -0.001, 11.6, 4.925], ["Cu", 1.263, 7.411, 5.458], ["Cu", -0.001, 0.829, 5.625], ["Cu", -0.001, 3.213, 6.22], ["Cu", 1.263, 9.916, 6.234], ["Cu", -0.001, 5.673, 6.759], ["Cu", 1.263, 12.305, 7.103], ["Cu", -0.001, 8.18, 7.449], ["Cu", 1.263, 1.533, 7.757], ["Cu", 1.263, 4.001, 8.21], ["Cu", -0.001, 10.547, 8.362], ["Cu", 1.263, 6.468, 8.702], ["Cu", 1.263, 8.729, 9.526], ["Ru", -0.001, 12.966, 9.434], ["Cu", -0.001, 2.447, 9.755], ["Cu", -0.001, 4.958, 10.141], ["Cu", 1.263, 10.919, 10.573], ["Cu", 1.263, 6.863, 11.14], ["Cu", 1.263, 1.065, 11.464], ["Cu", -0.001, 8.911, 11.673], ["Cu", 1.263, 3.561, 11.643], ["Cu", -0.001, 12.155, 12.272], ["Cu", -0.001, 5.457, 12.723], ["Cu", 1.264, 10.161, 13.295], ["Cu", -0.001, 2.585, 13.443], ["Cu", 1.264, 7.503, 13.611], ["Cu", 1.264, 0.466, 13.875], ["Cu", 1.264, 4.593, 14.612], ["Cu", 0.0, 11.614, 14.779], ["Cu", 0.0, 9.032, 15.2], ["Cu", 0.0, 6.521, 15.718], ["Cu", 1.264, 2.306, 15.545], ["Cu", 1.264, 13.117, 16.27], ["Cu", 0.0, 4.11, 16.725], ["Cu", 1.264, 10.639, 16.724], ["Cu", 1.264, 8.193, 17.248], ["Cu", 0.0, 1.666, 17.577], ["Cu", 1.264, 5.837, 17.96], ["Cu", 0.0, 12.296, 18.212], ["Cu", 0.0, 9.861, 18.755], ["Cu", 1.264, 3.402, 18.8], ["Cu", 0.0, 7.481, 19.39], ["Cu", 1.264, 0.883, 19.552], ["Cu", 0.0, 5.089, 20.1], ["Cu", 1.264, 11.553, 20.21], ["Cu", 0.0, 2.619, 20.84], ["Cu", 1.264, 9.143, 20.835], ["Cu", 0.0, 0.142, 21.565], ["Cu", 1.264, 6.744, 21.497], ["Cu", 0.0, 10.836, 22.244], ["Cu", 1.264, 4.317, 22.182], ["Cu", 0.0, 8.414, 22.905], ["Cu", 1.264, 1.864, 22.896], ["Cu", 0.0, 5.992, 23.574], ["Cu", 1.264, 12.551, 23.603], ["Cu", 0.0, 3.56, 24.256], ["Cu", 1.264, 10.109, 24.285], ["Cu", 0.0, 1.12, 24.959], ["Cu", 1.264, 7.677, 24.965]], "upper_crystal": {"fills_the_heights_above_A": 25.3, "vectors_A": [[2.5284, 0.0, 0.0], [-1.2642, 6.5689, 0.0], [0.0, -2.4329, 0.6881]], "atoms_A": [["Cu", 0.0, 9.867, 18.763]]}}, "notes_on_the_results": {"doubts": ["The bicrystal in which it was searched was distorted even in its grains' middles, so thicker grains may have another form."]}, "run_times": ["r²SCAN relaxation between two leads, in our DFT code (114 atoms): 21 s on one H200.", "r²SCAN relaxation of a bicrystal and its third vector, in our DFT code (216 atoms): 341 s on 32 vCPUs (Intel Xeon).", "r²SCAN relaxation of a bicrystal and its third vector, in our DFT code (216 atoms): 16 s on one H100.", "r²SCAN relaxation between two leads, in our DFT code, in which at least one calculation stopped for want of memory: 727 s on 32 vCPUs (AMD EPYC 9755).", "r²SCAN relaxation between two leads, in our DFT code, 2 runs (114 to 342 atoms): 367 to 2,428 s each on 32 vCPUs (AMD EPYC, AMD EPYC 9755).", "r²SCAN transmission in our DFT code, 2 runs (162 to 486 atoms): 106 to 708 s each on one H100.", "PBEsol transmission in our DFT code, 2 runs (162 to 486 atoms): 123 to 572 s each on one H100.", "LAK transmission in our DFT code, 2 runs (162 to 486 atoms): 130 to 807 s each on one H100.", "r²SCAN relaxation of a bicrystal and its third vector, in our DFT code, 2 runs (72 atoms): 69 to 176 s each on 16 vCPUs (AMD EPYC 9755, Intel Xeon).", "r²SCAN transmission in our DFT code (162 atoms): 2,949 s on 32 vCPUs (Intel Xeon).", "PBEsol transmission in our DFT code (162 atoms): 6,884 s on 32 vCPUs (Intel Xeon).", "LAK transmission in our DFT code (162 atoms): 3,662 s on 32 vCPUs (Intel Xeon)."]}